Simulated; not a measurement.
{"formula": "Na3TcCl7", "space_group": "Cm", "property": "magnetic ordering temperature, exchange couplings and magnons", "method": {"name": "r²SCAN+rVV10 fit to collinear orders' energies, with a classical Monte Carlo", "program": "The DFT code and UppASD 6.0.2", "known_error": "On insulators in our tests, it came within a quarter of the measured ordering temperature for 8 of 17, and was mostly too high."}, "notes": ["The couplings are from the energies of collinear orders, with the relaxed crystal held. 10 runs were made, in cells of up to 22 atoms. The k-meshes have 18 to 24 points.", "The magnons are from linear spin-wave theory without anisotropy.", "The Curie–Weiss temperature is much rougher than an ordering temperature, and can have the wrong sign where couplings compete.", "A coupling's neighbours are the number of such pairs that an atom of its first site has, on average.", "With the same couplings, quantum spins S would have mean-field and Curie–Weiss temperatures (S + 1)/S times as large as these classical ones.", "The remaining notes are on the crystal's structure and ground state.", "Without a U, the gap in r²SCAN+rVV10 of a compound with moments on an open d shell can be several times too narrow.", "r²SCAN+rVV10 can choose the wrong magnetic order, or give one to a crystal that really has none."], "structure": {"cell": {"a": 10.66, "b": 8.549, "c": 6.602, "beta": 94.81}, "sites": [["Na", "2a", 0, 0, 0], ["Na", "4b", 0.172, 0.2682, 0.4744], ["Tc", "2a", 0.657, 0, 0.9721], ["Cl", "2a", 0.0748, 0, 0.3899], ["Cl", "2a", 0.5316, 0, 0.2486], ["Cl", "2a", 0.7928, 0, 0.6965], ["Cl", "4b", 0.03, 0.3045, 0.8035], ["Cl", "4b", 0.2884, 0.3042, 0.1246]], "relaxed_in": "r²SCAN+rVV10", "starting_structure": "a calculated one from the Alexandria database"}, "values": {"neel_temperature_K": 9.1, "mean_field_temperature_K": 13, "curie_weiss_temperature_K": -13, "model_keeps_the_order": true, "magnon_bandwidth_meV": 2.2, "fastest_magnon_speed_km_per_s": 1.4, "slowest_magnon_speed_km_per_s": 1.1, "mean_spins_with_what_they_induce_μB": {"Tc": 3.0}, "chief_couplings": [{"pair": "Tc–Tc", "distance_Å": 6.6, "neighbours": 2, "spins": "opposed", "J_meV": -0.68}, {"pair": "Tc–Tc", "distance_Å": 6.83, "neighbours": 4, "spins": "opposed", "J_meV": -0.47}]}, "ground_state": {"method": "r²SCAN+rVV10", "program": "dft", "energy_above_hull_meV_per_atom": 79, "magnetic_order": "antiferromagnetic"}, "notes_on_the_results": {"notes": ["They are fitted to E = −Σ J e·e over pairs of unit vectors, so a positive J favours parallel spins. There are 4 couplings, out to 9.2 Å, which take in those of longer bonds. Of the couplings, 2 are too small to tell from none, and taken as none. The fit misses the energies by 0.03 meV per spin, where those energies span 3.3 meV per spin.", "All of one atom's couplings add up to: Tc +3.26 meV. In such a sum each counts as positive where it favours this order. In the model, parallel spins lie 3.3 meV per spin above this order, with the structure held.", "In the model this order is stable against every small turn, so no spiral, canting or other order lies lower."]}, "run_times": {"this_property": ["r²SCAN+rVV10 single point, 10 runs (22 atoms, spin-polarised): from 8 s to 19 s (both of those: 24 k-points) on 16 vCPUs, summing to 2.3 min.", "UppASD, classical Heisenberg Monte Carlo temperature scan with the model's ground state and spin waves (2 spins and 6 couplings per cell, supercells of some thousands of spins): 18 s on 16 vCPUs (AMD EPYC).", "Together these used 42 vCPU-minutes."]}}